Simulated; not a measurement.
{"formula": "Ca4Pt3Au", "space_group": "P4/mmm", "property": "surface energy and work function", "of": {"face": "(1 0 1)", "termination": "half a plane of PtAu, with 2 Ca at 1.01 Å beneath it as cut"}, "method": {"name": "r²SCAN on a slab", "program": "dft", "known_error": "In our r²SCAN tests, work functions were 0.2 eV too low on average and up to 0.7 (37 faces of 16 crystals), and five elements' mean surface energies within 21% of measurement; compounds' are untested."}, "notes": ["The surface stress is rough: in our test on one face of a metal, it went from 0.8 to 1.9 N/m with the mesh and the thickness.", "The cut leaves half of one plane on each side, and a face that ends in a whole plane can have very different values.", "The cut breaks 18.8 Ca–Pt (3.00 to 3.07 Å), 11.8 Ca–Ca (3.39 to 3.50 Å), 9.4 Ca–Au (3.07 Å), 7.1 Pt–Au (3.50 Å) and 7.1 Pt–Pt (3.50 Å) bonds per nm², for the two new faces together.", "The slab is bare and stoichiometric. A learned potential (PET-OMat) chose its cut and starting positions, from which r²SCAN relaxed it. A reconstruction may have been missed, and no other thickness was tried.", "The values leave out spin–orbit coupling."], "caution": "Some of these results are doubtful; see the notes after them.", "values": {"surface_energy_J_per_m2": 0.88, "work_function_eV": 3.05, "tensile_surface_stress_averaged_over_directions_N_per_m": 1.0, "outer_atoms_move_out_from_slab_middle_A": {"Pt": -0.38, "Au": -0.35}}, "structure": {"cell": {"a": 4.955, "c": 7.005}, "sites": [["Ca", "4i", 0, 0.5, 0.2422], ["Pt", "1a", 0, 0, 0], ["Pt", "1b", 0, 0, 0.5], ["Pt", "1c", 0.5, 0.5, 0], ["Au", "1d", 0.5, 0.5, 0.5]], "relaxed_in": "r²SCAN", "starting_structure": "a calculated one from the Alexandria database", "slab": {"atoms": 48, "thickness_A": 12.1, "surface_cell": {"a": 8.58, "b": 9.91, "gamma": 90.0}}}, "ground_state": {"method": "r²SCAN", "program": "dft", "energy_above_hull_meV_per_atom": 33, "magnetic_order": "none"}, "notes_on_the_results": {"notes": ["Relaxing forms new Pt–Pt bonds of 2.68 Å in place of severed ones.", "It moves Pt atoms by up to 1.0 Å, so the values are of a face that has rearranged, and may no longer end as it was cut.", "Another cut of this face gives 0.99 J/m², as the mean of its two sides.", "Another cut of this face gives 0.94 J/m²."]}, "run_times": {"this_property": ["The learned potential PET-OMat, first guess at the structure, which DFT may not use (8 atoms): 14 s on 4 vCPUs (Intel Xeon).", "The learned potential PET-OMat, screening and relaxations of candidate slabs, 4 runs (at most 112 atoms): from 29 s (1 face) to 4.2 min (13 faces) on 16 vCPUs (AMD EPYC), summing to 6.4 min.", "r²SCAN relaxation in a fixed cell, 5 runs (cell with vacuum): from 35 s (24 atoms, 40 k-points, 4 steps) to 5.5 min (48 atoms, 20 k-points, 5 steps) on 16 vCPUs, summing to 11 min.", "r²SCAN single point, 7 runs: from 26 s (16 atoms, 714 k-points) to 2.3 min (48 atoms, 42 k-points, cell with vacuum) on 16 vCPUs, summing to 7.3 min.", "r²SCAN single point, 2 runs (8 atoms): 67 s (1,232 k-points) and 91 s (1,309 k-points) on 4 vCPUs (Intel Xeon).", "Together these used 6.8 vCPU-hours.", "These runs were for 5 cuts of its faces together."]}}